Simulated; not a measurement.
{"formula": "MgAl2S4", "space_group": "R-3m", "property": "point defect", "of": {"defect": "Mg on Al's site"}, "method": {"name": "r²SCAN+rVV10 supercell at one k-point, searched from several starting structures in PBEsol, corrected for its size, and set against HSE06's band edges", "program": "VASP 6.6.1, with our DFT code for the band edges and the permittivity, and pydefect 0.10.1 for the correction", "known_error": "This sort of defect wasn't checked systematically, but donors' levels deeper than 0.1 eV were 0.4 eV from measured ones on average, and anion vacancies' 0.6 eV, and localised holes were up to 0.8 eV too deep; formation energies were 0.5 eV off for Schottky and Frenkel pairs, nearly all in halides, and a like calculation of neutral oxygen vacancies was 0.8 eV off."}, "notes": ["Charges from +1 to −1 were calculated, in a supercell of 49 atoms whose images lie 9.8 Å apart. There, at one mean-value k-point, away from Γ, VASP relaxed ten defect structures with PBEsol, and then, with r²SCAN+rVV10, the best at each charge that the defect held. A relaxation stops, often at its first step in the second functional, once it is predicted to gain under 4 meV more in the first or 8 meV in the second, and that gain is counted. One that runs out of steps may have up to 50 meV left. The size correction (after Kumagai and Oba) uses a static permittivity of 5.8 to 8.6 by axis.", "The remaining notes are on the crystal's structure and ground state.", "The gap in r²SCAN+rVV10 is typically 20 to 30% too narrow, by our tests."], "caution": "Some of these results are doubtful; see the notes after them.", "values": {"host_band_gap_eV": 2.98, "stable_charges": [0, -1], "further_charges_may_be_stable": true, "transition_levels": [{"charges": "0/-1", "above_valence_band_eV": 0.79, "below_conduction_band_eV": 2.2, "kind": "hole localised at the defect"}], "formation_energy_with_fermi_level_at_valence_band_top_eV": {"+1": 1.18, "0": 0.49, "-1": 1.27}, "formation_energy_with_fermi_level_in_mid_gap_eV": -0.22, "growth_for_these_energies": {"favours_the_defect": "most", "chemical_potentials_from_elements_at_0_K_eV": {"Mg": -3.4, "Al": -3.15}, "in_equilibrium_with": ["the phases into which the crystal would decompose, in its place", "elemental S", "solid Al₂S₃ from the Materials Project", "solid MgS from the Materials Project"]}, "opposite_growth": {"chemical_potentials_from_elements_at_0_K_eV": {"Mg": -1.3, "Al": 0.0}, "in_equilibrium_with": ["the phases into which the crystal would decompose, in its place", "elemental Al", "solid Al₂S₃ from the Materials Project", "solid MgS from the Materials Project"], "adds_to_formation_energy_eV": 1.05}, "unpaired_electrons": {"0": 1, "-1": 0}, "capture_of_a_carrier": {"charge_before": 0, "captures": "electron", "zero_phonon_line_eV": 2.2, "relaxation_energy_eV": 0.54, "mean_phonon_energy_meV": 39, "huang_rhys_factor": 13.7, "classical_barrier_to_nonradiative_capture_eV": 1.28, "emission_peak_if_radiative_eV": 1.66, "emission_width_at_300_K_eV": 0.43}}, "structure": {"cell": {"a": 3.685, "c": 36.643}, "sites": [["Mg", "3a", 0, 0, 0], ["Al", "6c", 0, 0, 0.2369], ["S", "6c", 0, 0, 0.1224], ["S", "6c", 0, 0, 0.2957]], "relaxed_in": "r²SCAN+rVV10", "starting_structure": "a calculated one from the Materials Project"}, "ground_state": {"method": "r²SCAN+rVV10", "program": "our DFT code", "energy_above_hull_meV_per_atom": 38, "magnetic_order": "none"}, "notes_on_the_results": {"notes": ["Aligned by the mean electrostatic potential, HSE06's valence-band top lies 0.43 eV below r²SCAN+rVV10's, and its conduction-band bottom 0.10 eV above r²SCAN+rVV10's, whose gap is 2.45 eV with the supercell's settings. Unless it is said below, a deep level stays put while those edges move, so its depth changes by that edge's shift.", "At the level (0/−1) the hole is localised on a single S (one with 4 Mg neighbours). Its energy is taken from the orbital that it empties, in the distorted cell with that orbital filled, since r²SCAN would spread it out, and moves with the valence-band top from r²SCAN to HSE06. It isn't known whether the defect can turn positive, since no starting structure put a second hole into the first one's distortion.", "At a charge of −1, it has 4 S at 2.31 to 2.47 Å, where Al had 4 S at 2.16 to 2.33 Å. At a charge of 0 the defect has the localised hole. 48% of its orbital is on one S, with 35% in all on four more S nearby. The first S's 4 bonds to Mg, of 2.31 to 2.46 Å, lengthen by between 0.06 and 0.20 Å.", "At a charge of +1 it or the atoms near it can rearrange, but the best such structure that was found misses being stable by 0.69 eV where it comes nearest: it has 5 S at 2.40 to 2.89 Å, where Al had 4 S at 2.16 to 2.33 Å, and lies 1.3 Å off the site, and one S atom has moved 1.4 Å towards the defect's site, and two S have formed a bond of 2.09 Å.", "These energies put the crystal 10 meV per atom above its competing phases of other formulas, which is within the functional's error, so it is taken as level with them, which narrows the chemical potentials' range or fixes them.", "At a charge of 0 the defect can capture an electron from the conduction-band bottom, which frees 2.20 eV. The atoms then move, by 1.7 amu^½ Å in mass-weighted distance, and give 0.54 eV to phonons, so the emission peaks at 1.66 eV. Of that relaxation, 0.22 eV is the correction for the cell's size, mostly for the ions' polarisation beyond it. The motion and its forces are only those within the cell. By the forces that set off that motion, the phonons' mean energy is 39 meV, and so the Huang–Rhys factor is 14. That makes the band 0.34 eV wide at half its height in the cold, and 0.43 eV at 300 K. The two states' parabolas cross 1.3 eV up, which is the classical barrier to capture without light. Any error in HSE06's gap passes into these energies. Stiff modes rule the phonons' mean energy, so the Huang–Rhys factor is a lower bound. In our tests in GaN, this method's emission peaks were 0.15 to 0.9 eV too low.", "With the Fermi level less than 1.71 eV below the conduction-band bottom its energy is below zero, so it would form until it had pushed the Fermi level back.", "Only the nearest neighbours are listed, so longer bonds may be left out. HSE06 often makes so wide a gap too narrow, by a few tenths of an eV or, in the widest, by over 2 eV, so levels may lie further from one edge or both than is given, and one just inside the true gap may be missed. The edges' error also passes into the formation energies of charged states, and of those with a shallow or localised carrier.", "The remaining notes are on the crystal's structure and ground state.", "The crystal lies 38 meV per atom above another structure of this formula, a measured one (COD 1536643) in space group Pnma."]}, "run_times": {"this_property": ["Our DFT code, r²SCAN single point, 2 runs (7 atoms): 4 s (100 k-points) and 5 s (256 k-points) on 4 vCPUs (AMD EPYC).", "Our DFT code, r²SCAN single point with band energies, 2 runs (7 atoms, 100 k-points): 4 s (bands at 19 k-points) and 5 s (bands at 59 k-points) on 4 vCPUs (AMD EPYC).", "Our DFT code, HSE06 single point with band energies (7 atoms, 100 k-points, bands at 2 k-points): 28 s on 16 vCPUs (AMD EPYC).", "Our DFT code, r²SCAN single point with band energies (7 atoms, 128 k-points, bands at 4 k-points): 8 s on 4 vCPUs (AMD EPYC).", "Our DFT code, r²SCAN DFPT Γ-point phonons, permittivity and Born charges with their ground state (7 atoms, 121 k-points, further k-points of its own for the field's response): 15 s on 16 vCPUs (AMD EPYC).", "pydefect, finite-size charge corrections, 14 runs: 2 to 4 s each on 4 vCPUs (AMD EPYC), summing to 38 s.", "Its runs, timed or not, include those on the perfect crystal, and any on an element, but not those behind its hull of competing phases."]}}